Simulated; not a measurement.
{"formula": "Ba3Pd3Zn8", "space_group": "Immm", "property": "orbital make-up of the electronic states", "method": {"name": "r²SCAN, with Löwdin's projections of the states", "program": "our DFT code", "known_error": "In our tests on 61 crystals, our DFT code and VASP agreed within 0.05 eV on a centre and 1 point on a share nine times in ten, but another choice of orbitals often changes a share by 10 to 60% of itself, and typically moves a centre by 0.1 eV, or by 0.3 for an early metal's d and 0.7 for a metal's p."}, "notes": ["Our DFT code projects the states on free atoms' orbitals, made orthogonal by Löwdin's method, and our own script averages over energy, so counts and shares are approximate.", "A shell's centre is the mean energy of the middle 80% of its filled states, over all its element's atoms, and its marks are the means around their 10% and 90% points. Its count includes its share of the bonds, so a formally empty shell has one too.", "In our tests against measurement (in arXiv:1505.05245 and arXiv:2007.11150), r²SCAN put the d states of Zn and Cd 1.6 to 3.2 eV too high.", "Energies are from the Fermi level, and states are counted down to −12 eV, or −17 for Ba 5p and Zn 3d. A shell may have gaps between its marks, so its centre is a mean and needn't be a level. Weight in a distant band can pull a mark far out, and the centre too.", "Densities of states are of both spins, and are converged to about 5%, except beside narrow peaks and in dips. Those at the Fermi level are averaged over about 0.1 eV, so beside a steep edge they take in its tail.", "The empty d shell of Ba is projected on for the shares, and not for the counts.", "The d shell of Ba is wide enough to take in part of the neighbours' states, so its weight at the Fermi level can be too high.", "These states are calculated without spin–orbit coupling, which would split Ba 5p."], "caution": "Some of these results are doubtful; see the notes after them.", "structure": {"cell": {"a": 4.435, "b": 10.925, "c": 12.755}, "sites": [["Ba", "2a", 0, 0, 0], ["Ba", "4i", 0, 0, 0.3175], ["Pd", "2d", 0.5, 0, 0.5], ["Pd", "4h", 0, 0.2214, 0.5], ["Zn", "8l", 0, 0.287, 0.106], ["Zn", "8l", 0, 0.3044, 0.3112]], "relaxed_in": "r²SCAN", "starting_structure": "a calculated one from the Alexandria database"}, "values": {"filled_shells": {"Ba 5p": {"electrons_per_atom": 6.0, "centre_eV": -13.95, "lower_mark_eV": -14.6, "upper_mark_eV": -13.5}, "Pd 4d": {"electrons_per_atom": 9.6, "centre_eV": -3.05, "lower_mark_eV": -4.4, "upper_mark_eV": -2.2}, "Zn 3d": {"electrons_per_atom": 10.0, "centre_eV": -7.49, "lower_mark_eV": -7.9, "upper_mark_eV": -7.1}}, "states_at_the_fermi_level_per_eV_per_atom": 0.47, "mean_states_per_eV_per_atom_in_ranges_from_the_fermi_level": {"−1.5 to 0 eV": 0.37, "−0.3 to 0 eV": 0.43, "0 to 0.3 eV": 0.49, "0 to 1.5 eV": 0.53}, "shares_at_the_fermi_level_percent": {"Ba 5d": 34, "Pd 4d": 7, "Zn 3d": 1, "the rest": 58}, "states_at_the_fermi_level_per_eV_per_atom_of_its_element": {"Ba 5d": 0.75, "Pd 4d": 0.14, "Zn 3d": 0.007}}, "ground_state": {"method": "r²SCAN", "program": "our DFT code", "energy_above_hull_meV_per_atom": 64, "magnetic_order": "none"}, "notes_on_the_results": {"notes": ["Within 1.5 eV of the Fermi level the density of states, per eV and atom and averaged over about 0.1 eV, is highest (0.62) at +0.40 eV. Within 1.5 eV of the Fermi level it is lowest (0.30) at −1.30 eV.", "The rest of the states lies in shells that aren't named, such as most elements' outer s, or in no orbital, as between the atoms. At the Fermi level it is so large that the named shells are a poor description. Most metals' empty p shells aren't projected on, so their neighbours' counts and shares take in part of that weight."]}, "run_times": {"this_property": ["Our DFT code, r²SCAN single point with density of states, 2 runs (14 atoms, 9×9×9 k-mesh, 16×16×16 k-mesh for the density of states): 1.8 to 3.0 min each on 16 vCPUs.", "Of these, the runs added for the analysis of the shells (methods run: r²SCAN) used 47 vCPU-minutes.", "Of these, the runs added for the analysis of the Fermi level (methods run: r²SCAN) used 29 vCPU-minutes.", "A calculation may also rest on runs that weren't added for it."]}}